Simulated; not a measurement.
{"formula": "HfFe3Si2", "space_group": "C2/m", "property": "magnetic ground state among collinear orders", "method": {"name": "r²SCAN", "program": "dft", "known_error": "On metals of V to Ni other than oxides and halides in our tests, it told rightly whether a magnet has a net moment or is an antiferromagnet in 82 of 96, made strong magnets' net moments 14% too large on average, and gave moments to 13 of 22 that have no magnetic order. Its competing phases and elements may have used any of our builds. Put on one zero, their energies agreed within 0.13 meV per atom in nine of ten, but about one magnetic run in fifty ended in another state."}, "notes": ["The moments are spins alone, and a site's is that within a sphere whose radius is about 0.4 of its atom's shortest bond.", "A label such as Fe1 counts that element's sites, in the structure's order.", "The values with spin–orbit coupling rest on a further run, with no atom moved and the spins started along c. All the others leave it out.", "r²SCAN puts the magnetic metals Cr, Fe and Co too low in energy beside many of their compounds, so one that has been made can seem unstable, most of all where that element is among its competing phases.", "Plain r²SCAN's moments in the antiferromagnetic metals that we tested were about right where the measured ones are large, but 1 to 2 μB too high where those are about 2 μB or less. Plain r²SCAN also gives moments, small or large, to many metals that have no magnetic order."], "caution": "Some of these results are doubtful; see the notes after them.", "structure": {"cell": {"a": 15.457, "b": 3.814, "c": 8.718, "beta": 109.14}, "sites": [["Hf", "2a", 0, 0, 0], ["Hf", "4i", 0.1543, 0, 0.7288], ["Fe", "2d", 0, 0.5, 0.5], ["Fe", "4i", 0.0427, 0, 0.3637], ["Fe", "4i", 0.2049, 0, 0.4003], ["Fe", "4i", 0.3207, 0, 0.0225], ["Fe", "4i", 0.3736, 0, 0.7896], ["Si", "4i", 0.2018, 0, 0.1268], ["Si", "4i", 0.3581, 0, 0.5119], ["Si", "4i", 0.4633, 0, 0.208]], "relaxed_in": "r²SCAN", "starting_structure": "a guess, made by putting other elements into a known structure and scaling its cell"}, "values": {"magnetic_order": "antiferromagnetic", "kind_of_order_is_decided_in_this_method": true, "net_moment_μB_per_formula_unit": 0.0, "site_moments_μB": {"Fe1": [2.17, -2.17], "Fe2": [2.44, -2.44], "Fe3": [2.27, -2.27], "Fe4": [1.57, -1.57], "Fe5": [2.54, -2.54], "Si1": [0.03, -0.03], "Si2": [0.08, -0.08], "Si3": [0.03, -0.03]}, "with_spin_orbit": {"sizes_of_spin_moments_μB": {"Fe": {"from": 1.57, "to": 2.54}}}, "without_it_on_the_same_k_points": {"sizes_of_spin_moments_μB": {"Fe": {"from": 1.57, "to": 2.55}}}, "list_of_orders": [{"order": "the ground state's order (spins opposed in none of the Fe2–Fe3 pairs at 2.42 Å, none of the Fe1–Fe2 pairs at 2.44 Å, none of the Fe3–Fe3 pairs at 2.66 Å and all of the Fe4–Fe4 pairs at 2.78 Å)", "energy_meV_per_magnetic_atom": -39}, {"order": "parallel spins", "energy_meV_per_magnetic_atom": 0}, {"order": "spins opposed in none of the Fe2–Fe3 pairs at 2.42 Å, none of the Fe1–Fe2 pairs at 2.44 Å, all of the Fe3–Fe3 pairs at 2.66 Å and all of the Fe4–Fe4 pairs at 2.78 Å", "energy_meV_per_magnetic_atom": 1.0}, {"order": "spins opposed in all of the Fe2–Fe3 pairs at 2.42 Å, none of the Fe1–Fe2 pairs at 2.44 Å, none of the Fe3–Fe3 pairs at 2.66 Å and none of the Fe4–Fe4 pairs at 2.78 Å", "energy_meV_per_magnetic_atom": 45}]}, "ground_state": {"method": "r²SCAN", "program": "dft", "energy_above_hull_meV_per_atom": 54}, "notes_on_the_results": {"notes": ["By their coarse meshes of k-points, the list's energies can be several meV off.", "Spins are parallel out to 2.65 Å, and opposed in all of the Fe4–Fe4 pairs at 2.83 Å and in none of the Fe2–Fe5 pairs at 2.87 Å.", "This is the lowest state found from 50 collinear starts. The list's distances and energies, per Fe, are from rougher runs with fewer k-points, on the structure relaxed from parallel spins. With the two compared states relaxed and with the full k-points, this state lies 43 meV per Fe below parallel spins. The list leaves out further states, from +7.5 up."]}}